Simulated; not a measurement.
{"formula": "KIn(TeO3)2", "space_group": "Pnma", "property": "an insulator's quasiparticle gap, with spin–orbit coupling", "method": {"name": "G₀W₀ with spin–orbit coupling, starting from the crystal as relaxed in r²SCAN", "program": "dft", "run_in": "G₀W₀ with spin–orbit coupling", "as_run": ["G₀W₀ from r²SCAN, by the DFT code, on the structure that r²SCAN relaxed in the DFT code, with the screening's full dependence on frequency and without phonons. Each band edge is then moved as spin–orbit coupling moves it in r²SCAN."], "by_quantity": ["band gap, least direct gap: G₀W₀ from r²SCAN, plus r²SCAN's shift by spin–orbit coupling"], "in_general": "One step of many-body perturbation theory corrects the band edges, usually r²SCAN's. With elements beyond Ni, each then moves as spin–orbit coupling moves it in r²SCAN. Excitons and phonons are left out. On 23 heavy-atom crystals it missed measured gaps by 0.2 eV on average and 0.9 at worst, mostly too wide. Beyond those, CsF's was 0.8 too narrow. Copper's filled d levels make gaps about 1 eV too narrow, probably partly because our basis is incomplete. The DFT code calculates the quasiparticle levels, and r²SCAN's with and without the coupling. Our own scripts extrapolate the first in plane waves and k-points, interpolate them onto the crystal's denser bands, and add the coupling's effect.", "caveats": ["No parameter was fitted to measurement, but r²SCAN is G₀W₀'s usual start here because it came nearest to measured gaps in tests, which may have included this crystal."]}, "notes": ["G₀W₀ from r²SCAN, by the DFT code, on the structure that r²SCAN relaxed in the DFT code, with the screening's full dependence on frequency and without phonons. Each band edge is then moved as spin–orbit coupling moves it in r²SCAN."], "structure": {"cell": {"a": 13.387, "b": 5.852, "c": 8.313}, "sites": [["K", "4c", 0.129, 0.25, 0.0024], ["In", "4c", 0.4064, 0.25, 0.7891], ["Te", "4c", 0.1978, 0.25, 0.5122], ["Te", "4c", 0.4255, 0.25, 0.2137], ["O", "4c", 0.3363, 0.25, 0.5531], ["O", "4c", 0.4878, 0.25, 0.012], ["O", "8d", 0.0051, 0.5078, 0.8064], ["O", "8d", 0.2023, 0.005, 0.3676]], "relaxed_in": "r²SCAN", "starting_structure": "a measured one from the Crystallography Open Database"}, "values": {"band_gap_by_G₀W₀_plus_r²SCAN's_shift_by_spin–orbit_coupling_in_eV": 5.02, "least_direct_gap_by_G₀W₀_plus_r²SCAN's_shift_by_spin–orbit_coupling_in_eV": 5.02, "excess_of_the_least_direct_gap_over_the_band_gap_by_G₀W₀_plus_r²SCAN's_shift_by_spin–orbit_coupling_in_eV": 0}, "notes_on_the_results": {"notes": ["Band gap in G₀W₀, with spin–orbit coupling: 5.02 eV, direct, at Γ. Other k-points, in another valley or along a flat band, lie so near an edge in energy that whether the gap is direct is too close to tell. Without the coupling the band gap is 5.03 eV. The steps and the error that follow are of that gap.", "In r²SCAN, G₀W₀'s two edge states lie 3.35 eV apart. With bare exact exchange in place of r²SCAN's exchange and correlation they would lie 10.6 eV apart, so screening takes back 5.6 eV. The quasiparticles' weights Z are 0.78 at the top and 0.82 at the bottom.", "Convergence: 8 k-points, with the screening and the empty bands cut off at 100 eV, give an unconverged 4.71 eV. Extrapolating the mesh, from 4 and 8 points, changes that by −0.01 eV. Extrapolating the basis, by runs with harder PAW files and cutoffs of up to 260 eV on a coarser mesh, and by a remainder that is fitted to higher cutoffs in small cells, changes it by +0.33 eV. The numerical error is about ±0.07 eV, mostly from the basis."], "on_the_method": {"caveats": ["The numerical error is about ±0.07 eV, mostly from the basis."], "uncertainty_of_the_calculation": {"band gap": "0.07 eV"}}}, "run_times": {"this_calculation": ["G₀W₀@r²SCAN quasiparticle energies with their ground state, 3 runs (40 atoms): from 55 s (4 k-points, 1,659 bands, 100 eV screening cutoff) to 65 s (8 k-points, 1,659 bands, 100 eV screening cutoff) on 16 vCPUs, summing to 3.0 min.", "G₀W₀@r²SCAN quasiparticle energies with their ground state (40 atoms, 2 k-points, 1,659 bands, 100 eV screening cutoff): 79 s on 4 vCPUs (AMD EPYC).", "G₀W₀@r²SCAN quasiparticle energies with their ground state, 2 runs (40 atoms, 2 k-points): 1.9 min (3,330 bands, 165 eV screening cutoff) and 3.3 min (6,396 bands, 260 eV screening cutoff) on 60 vCPUs (AMD EPYC).", "r²SCAN single point with band energies (40 atoms, 18 k-points, bands at 2 k-points): 16 s on 4 vCPUs (AMD EPYC).", "r²SCAN+SOC single point with band energies (40 atoms, 18 k-points, with a search for the band edges over many further k-points): 77 s on 16 vCPUs (AMD EPYC).", "Together these used 6.5 vCPU-hours."]}}